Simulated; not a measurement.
{"formula": "K2TlHgBr5", "space_group": "Cmc2_1", "property": "Bader charges", "method": {"name": "r²SCAN+rVV10, with Bader's analysis of the density", "program": "our DFT code", "known_error": "In our tests on over 100 crystals, our DFT code's and VASP's mean charges of an element differed by 0.01 e in the median, and by about 0.3 e at most, in perchlorates, where our DFT code's match a calculation with all the electrons."}, "notes": ["Sites are numbered by element in the order of the structure's list, and are given only where an element's atoms differ by 0.05 e or more.", "A Bader charge is not an oxidation state: in a salt it's usually smaller, and in an alloy it also counts how the atoms share the space.", "Our own script averages the atoms' charges, and gives any maximum of the density on a bond between two like atoms of a non-metal or metalloid to those atoms.", "The values leave out spin–orbit coupling.", "The remaining notes are on the crystal's structure and ground state.", "Without spin–orbit coupling, the gap in r²SCAN+rVV10 of a halide of Tl or Pb is typically about 10% too narrow."], "caution": "The crystal's structure or ground state is in some doubt; see the notes after the results.", "values": {"mean_charges_e": {"K": 0.85, "Tl": 0.65, "Hg": 0.77, "Br": -0.62}, "charges_of_unlike_sites_e": {"Br1": -0.55, "Br2": -0.62, "Br3": -0.57, "Br4": -0.6, "Br5": -0.78}, "mean_basin_volumes_Å3": {"K": 22.5, "Tl": 34.6, "Hg": 21.9, "Br": 39.9}}, "structure": {"cell": {"a": 4.301, "b": 18.796, "c": 15.363}, "sites": [["K", "4a", 0, 0.074, 0], ["K", "4a", 0, 0.1439, 0.3574], ["Tl", "4a", 0, 0.4489, 0.2034], ["Hg", "4a", 0, 0.2408, 0.6079], ["Br", "4a", 0, 0.1015, 0.5669], ["Br", "4a", 0, 0.2438, 0.9761], ["Br", "4a", 0, 0.2852, 0.2349], ["Br", "4a", 0, 0.3778, 0.655], ["Br", "4a", 0, 0.487, 0.8909]], "relaxed_in": "r²SCAN+rVV10", "starting_structure": "a calculated one from the Alexandria database"}, "ground_state": {"method": "r²SCAN+rVV10", "program": "our DFT code", "energy_above_hull_meV_per_atom": 79, "magnetic_order": "none"}, "notes_on_the_results": {"notes": ["The basins leave out 3% of the cell, where the density is under 0.001 electrons per bohr³.", "The remaining notes are on the crystal's structure and ground state.", "The crystal's relaxation moved far from the starting structure."]}, "run_times": {"this_property": ["Our DFT code, r²SCAN+rVV10 single point with Bader charges (18 atoms, 80 k-points): 30 s on 16 vCPUs (Intel Xeon)."]}}